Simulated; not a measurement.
{"formula": "Mn3FeAsP3", "space_group": "Pm", "property": "magnetic moments under pressure", "method": {"name": "r²SCAN, from cells of slightly less and more volume with the shape and atoms relaxed, at 0 K", "program": "dft", "known_error": "In our tests of r²SCAN on three strongly magnetic metals, the net moment's fall with pressure was within 12% of the measured one in two of them, but three times too small in YFe₂, and in 29 crystals whose d ln m/d ln V was 1 or more, another meta-GGA found no magnetic order in half, and typically differed by a factor of two in the rest."}, "notes": ["r²SCAN can give V, Cr or Mn moments that are too large, or that the real metal lacks, and may then make it far too soft. In one test, on ten metals in which a third or more of the atoms were of those elements and had at least 1 μB, three bulk moduli were 24 to 43% below the measured ones, and the rest within 18%.", "The remaining notes are on the crystal's structure and ground state.", "r²SCAN puts the magnetic metals Cr, Fe and Co too low in energy beside many of their compounds, so one that has been made can seem unstable, most of all where that element is among its competing phases.", "r²SCAN can give a metal moments that are too large, or that the real one lacks, and can choose the wrong order."], "values": {"log_moment_slope_with_log_volume": 2.07, "hydrostatic_bulk_modulus_GPa": 91.3}, "structure": {"cell": {"a": 5.326, "b": 3.256, "c": 5.945, "beta": 89.77}, "sites": [["Mn", "1a", 0, 0, 0], ["Mn", "1a", 0.4832, 0, 0.0902], ["Mn", "1b", 0.0025, 0.5, 0.617], ["Fe", "1b", 0.4895, 0.5, 0.5058], ["As", "1a", 0.7969, 0, 0.379], ["P", "1a", 0.3038, 0, 0.7237], ["P", "1b", 0.1943, 0.5, 0.2331], ["P", "1b", 0.6869, 0.5, 0.869]], "relaxed_in": "r²SCAN", "starting_structure": "a calculated one, made by putting other elements into a structure from the Materials Project or the Crystallography Open Database and relaxing it with the learned potential PET-OMat"}, "ground_state": {"method": "r²SCAN", "program": "dft", "energy_above_hull_meV_per_atom": 64, "magnetic_order": "antiferromagnetic"}, "notes_on_the_results": {"notes": ["With 2% less and more volume (steps of 0.02 in ln V), and the shape and atoms relaxed, in the same magnetic order, the pressure changes by +2.04 and −1.62 GPa, which is a bulk modulus of 91.3 GPa. Each 1% of volume changes a by 0.23%, b by 0.46% and c by 0.31%, and the angles too.", "The integral of the spin density's size, which is 1.26 μB per atom, changes by −3.99% when squeezed and by +4.27% when stretched, so d ln m/d ln V is 2.07."]}, "run_times": {"this_property": ["r²SCAN relaxation in a fixed cell, 7 runs (16 atoms, 440 k-points, spin-polarised): from 39 s (3 steps) to 2.2 min (5 steps) on 16 vCPUs, summing to 9.4 min."]}}